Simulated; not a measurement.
{"formula": "Zr2PdZn6", "space_group": "P-3m1", "property": "relaxed structure and formation energy", "method": {"name": "r²SCAN", "program": "dft", "known_error": "On alloys and other crystals with few anions or none in our tests, it missed measured formation enthalpies by 0.05 eV per atom and volumes by 1.5% on average. Its competing phases and elements may have used any of our builds. Put on one zero, their energies agreed within 0.13 meV per atom in nine of ten, but about one magnetic run in fifty ended in another state."}, "notes": ["A learned potential took the relaxation's first steps, and DFT finished it. No distortion of lower symmetry was looked for, except any that an order of spins or orbitals brings, so the crystal may be unstable against one.", "The hull is built from a list of measured and predicted phases of these elements, in the same method. Most of those were relaxed by a learned potential and then loosely by DFT, which in a few left the potential's cell as it was.", "In our tests the cohesive energies of 22 transition metals missed by 0.4 eV per atom on average, and a compound carries its elements' errors in proportion.", "The states at the Fermi level are averaged over about 0.1 eV.", "The formation energy is relative to ω-Zr (lower in r²SCAN than its usual form), fcc Pd (ferromagnetic in r²SCAN, unlike the real metal; the moments lower that metal by about 10 meV per Pd atom) and hcp Zn.", "Our list of phases has no other structure of this formula, so none was compared."], "structure": {"cell": {"a": 5.504, "c": 5.495}, "sites": [["Zr", "2d", "1/3", "2/3", 0.146], ["Pd", "1a", 0, 0, 0], ["Zn", "6i", 0.1798, 0.8202, 0.6704]], "relaxed_in": "r²SCAN", "before_relaxation": {"source": "a calculated one from the Alexandria database", "space_group": "P-3m1", "cell": {"a": 5.569, "c": 5.54}, "sites": [["Zr", "2d", "1/3", "2/3", 0.1457], ["Pd", "1a", 0, 0, 0], ["Zn", "6i", 0.1801, 0.8199, 0.6717]]}}, "values": {"formation_energy_eV_per_atom": -0.334, "energy_above_hull_meV_per_atom": 66, "cohesive_energy_eV_per_atom": 3.04, "band_gap_eV": 0.0, "states_at_fermi_level_per_eV_per_atom": 0.5, "unenhanced_sommerfeld_coefficient_mJ_per_K2_per_mol_of_atoms": 1.18, "density_g_per_cm3": 7.85, "volume_Å3_per_atom": 16.02, "magnetic_order": "none", "dimensions_of_bonding": 3, "is_polar": false, "nearest_neighbours_Å": {"Pd–Zn": 2.49, "Zr–Zn": 2.93}, "neighbours": {"Zr": "12 Zn (6 at 2.93, 3 at 3.00 and 3 at 3.23 Å), 3 Pd at 3.28 Å and 3 Zr at 3.56 Å", "Pd": "6 Zn at 2.49 Å and 6 Zr at 3.28 Å [icosahedron]", "Zn": "1 Pd at 2.49 Å, 6 Zn (2 at 2.53, 2 at 2.54 and 2 at 2.97 Å) and 4 Zr (2 at 2.93, 1 at 3.00 and 1 at 3.23 Å)"}, "lowest_mixture_of_other_formulas": [{"formula": "ZrZn3", "space_group": "P6_3/mmc", "share_of_atoms": 0.444, "formation_energy_eV_per_atom": -0.322, "structure_is_from": "the Materials Project"}, {"formula": "ZrZn2", "space_group": "Fd-3m", "share_of_atoms": 0.333, "formation_energy_eV_per_atom": -0.374, "structure_is_from": "the Materials Project"}, {"formula": "PdZn", "space_group": "P4/mmm", "share_of_atoms": 0.222, "formation_energy_eV_per_atom": -0.596, "structure_is_from": "the Materials Project"}], "energy_above_that_mixture_meV_per_atom": 66}, "notes_on_the_results": {"notes": ["No lower state came from starting with parallel or opposed spins."]}, "run_times": {"relaxation_and_ground_state": ["The learned potential PET-MAD, first guess at the structure, which DFT may not use (9 atoms): 15 s on 4 vCPUs (AMD EPYC).", "r²SCAN single point, 8 runs (9 atoms): from 9 s (80 k-points, spin-polarised) to 24 s (336 k-points, spin-polarised, light settings) on 4 vCPUs (AMD EPYC), summing to 2.0 min.", "r²SCAN single point, 4 runs (18 atoms, spin-polarised, light settings): from 14 s to 26 s (both of those: 192 k-points) on 16 vCPUs (AMD EPYC), summing to 80 s.", "r²SCAN relaxation, 2 runs (9 atoms, 5 steps): 9 s (336 k-points) and 13 s (9×9×9 k-mesh) on 16 vCPUs (AMD EPYC).", "r²SCAN single point with band energies (9 atoms, 336 k-points, bands at 162 k-points): 9 s on 16 vCPUs (AMD EPYC).", "Together these used 39 vCPU-minutes."]}}